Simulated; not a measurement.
{"formula": "YPt2", "space_group": "Fd-3m", "property": "Bader charges", "method": {"name": "r²SCAN, with Bader's analysis of the density", "program": "our DFT code", "known_error": "In our tests on over 100 crystals, our DFT code's and VASP's mean charges of an element differed by 0.01 e in the median, and by about 0.3 e at most, in perchlorates, where our DFT code's match a calculation with all the electrons."}, "notes": ["A Bader charge is not an oxidation state: in a salt it's usually smaller, and in an alloy it also counts how the atoms share the space.", "Our own script averages the atoms' charges, and gives any maximum of the density on a bond between two like atoms of a non-metal or metalloid to those atoms.", "Electrons between the atoms, as in an electride, count as an atom's unless the density has a maximum there.", "The values leave out spin–orbit coupling.", "The remaining notes are on the crystal's structure and ground state.", "A real form can lie above another if it is made at high pressure or temperature. DFT can also misrank two forms, as r²SCAN puts rutile above anatase, and hcp Co above bcc."], "values": {"mean_charges_e": {"Y": 1.76, "Pt": -0.88}, "mean_basin_volumes_Å3": {"Y": 14.7, "Pt": 20.6}}, "structure": {"origin_choice": 2, "cell": {"a": 7.647}, "sites": [["Y", "8a", 0.125, 0.125, 0.125], ["Pt", "16d", 0.5, 0.5, 0.5]], "relaxed_in": "r²SCAN", "starting_structure": "a measured one from the Crystallography Open Database"}, "ground_state": {"method": "r²SCAN", "program": "our DFT code", "energy_above_hull_meV_per_atom": 45, "magnetic_order": "none"}, "notes_on_the_results": {"notes": ["The remaining notes are on the crystal's structure and ground state.", "The crystal lies 45 meV per atom above another structure of this formula, one from our own calculations in space group Cmcm."]}, "run_times": {"this_property": ["Our DFT code, r²SCAN single point with Bader charges (6 atoms, 9×9×9 k-mesh): 7 s on 4 vCPUs (Intel Xeon)."]}}